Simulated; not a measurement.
{"formula": "LiO2", "space_group": "Pbca", "property": "Bader charges", "method": {"name": "r²SCAN, with Bader's analysis of the density", "program": "our DFT code", "known_error": "In our tests on over 100 crystals, our DFT code's and VASP's mean charges of an element differed by 0.01 e in the median, and by about 0.3 e at most, in perchlorates, where our DFT code's match a calculation with all the electrons."}, "notes": ["A Bader charge is not an oxidation state: in a salt it's usually smaller, and in an alloy it also counts how the atoms share the space.", "Our own script averages the atoms' charges, and gives any maximum of the density on a bond between two like atoms of a non-metal or metalloid to those atoms.", "The remaining notes are on the crystal's structure and ground state.", "Where the moments lie on non-metals, the gap in r²SCAN can be far narrower than a hybrid functional's.", "r²SCAN can choose the wrong magnetic order, or give one to a crystal that really has none."], "caution": "The crystal's structure or ground state is in some doubt; see the notes after the results.", "values": {"mean_charges_e": {"Li": 0.91, "O": -0.45}, "mean_basin_volumes_Å3": {"Li": 3.1, "O": 12.8}}, "structure": {"cell": {"a": 4.797, "b": 4.857, "c": 4.929}, "sites": [["Li", "4a", 0, 0, 0], ["O", "8c", 0.0882, 0.0932, 0.451]], "relaxed_in": "r²SCAN", "starting_structure": "a guess, made by putting other elements into another crystal's structure, and relaxing or resizing it with learned potentials"}, "ground_state": {"method": "r²SCAN", "program": "our DFT code", "energy_above_hull_meV_per_atom": 79, "magnetic_order": "antiferromagnetic", "kind_of_order_is_decided_in_this_method": false}, "notes_on_the_results": {"notes": ["The remaining notes are on the crystal's structure and ground state.", "The crystal's relaxation began in space group Pa-3 with 12 atoms in the primitive cell, and didn't keep that symmetry.", "Another structure of this formula, one from the Materials Project in space group Pnnm, lies 39 meV per atom below the crystal.", "The magnetic order is undecided, since the lowest states are too close to rank with confidence."]}, "run_times": {"this_property": ["Our DFT code, r²SCAN single point with Bader charges (12 atoms, 432 k-points, spin-polarised): 15 s on 16 vCPUs (AMD EPYC)."]}}